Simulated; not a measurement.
{"step": "NH2NH* → NHNH* + H*", "face": "Ir(211)", "about": "Part of a network of reactions for the thermal atomic layer deposition of Ir on itself. The slab was cut from the crystal at rev-vdW-DF2's lattice (a = 3.859 Å), and is 8.5 Å thick, with its lowest 50% of atoms held. It has (111) terraces three atoms wide, between (100) steps. In rev-vdW-DF2's tests of this slab with Cl, CO and an adatom, a finer k-mesh than the energies' moved an energy of adsorption by up to 0.008 eV (0.4%), a wider cell (where the site was the same) by 0.009 eV (0.5%), and more held layers by 0.02 eV (1.2%), where the percentages are of those energies' mean size.", "method": "Plane-wave PAW DFT in our DFT code. rev-vdW-DF2 made the structures and vibrations, from starts that learned potentials proposed, and r²SCAN+rVV10, optB88-vdW and RPBE are single points on those structures. optB88-vdW is close kin to rev-vdW-DF2, so their agreement shows little, and RPBE has no dispersion, so it binds large fragments too weakly. A star marks what is adsorbed. Each fragment is alone in its cell on a clean face, where a film that grows is crowded and rough. Energies are electronic, with no zero-point energy unless they say so. The slab is Ir72, with its lowest 36 atoms held, in a cell of 1.09 nm² by 25 Å, with a dipole correction. Its k-mesh is 2×2 shifted for structures and 3×3 shifted for energies, which are extrapolated from a Gaussian smearing of 0.2 eV. Each energy had a search for lower electronic states. rev-vdW-DF2's also tested for a magnet, and the other methods have spin only where it found one. Wavenumbers are with the slab held still, so by the reduced mass the stretch of a bond to one of its atoms is too low, by up to about half where that atom is much the lighter. Reactants and products are each at their lowest found, and apart, from runs that aren't among those timed here. Atoms count as bonded within 1.22 times the sum of their covalent radii plus 0.1 Å, and hollows of different stacking aren't told apart.", "search": "The learned potential PET-MAD began 18 scans and 40 guesses with the bonds half made, and refined the lowest, which it also tried at 24 other places. Another learned potential climbed from 32 copies of the lowest tops. DFT tried 3 of the lowest paths, and a lower one may exist. Moves between sites and conformers are taken to be faster than the step. One calculator jumped between all these structures, which is the likely cause of any warning on its trajectory's energy.", "known_errors": ["Against 15 barriers of small molecules on Ru, Rh, Ir and NiAl, derived from measurements (three are those of functionals that match molecular beams, one of them RPBE), the mean absolute error was 0.41 eV (46% of the mean size) in rev-vdW-DF2, 0.50 (55%) in r²SCAN+rVV10, 0.35 (39%) in optB88-vdW and 0.16 (18%) in RPBE. On average rev-vdW-DF2 put the 7 from the gas 0.56 eV (77%) too low, the 5 splittings on the surface 0.29 eV (31%) too low and the 3 recombinations 0.28 eV (22%) too high. In rev-vdW-DF2, 29 differences between them of over 0.2 eV (0.87 on average) were 58% off, and 86% had the right sign. So rev-vdW-DF2 missed our pass mark (0.2 eV and 25%, with differences under 50% off and 85% right in sign). RPBE met it. Trends between faces are barely tested. No measured case had a halogen, a precursor or a large ligand, or was on Mo or a silicide.", "A random 162 steps were searched again on PET-MAD alone, about three times as hard and from another seed. In rev-vdW-DF2 its top was over 0.1 eV lower (about 14% of a typical barrier) in 24, and that much higher in 11. Only 10 of the lower ones were converged saddles that lead to the products, and those were at most 0.5 eV lower.", "As a test of the program alone, VASP made r²SCAN+rVV10 single points on the same structures for 1099 steps of smaller fragments without spin. Its barriers differed from our DFT code's by a mean 0.004 eV (0.6% of their mean size), and by at most 0.03."], "outcome": "The top is a saddle that was converged on DFT's forces, with a negative curvature along its mode. DFT relaxations from its two sides gave the structures before and after it. Those could stop at 0.05 eV/Å, so either may be a shelf and no true minimum.", "top_above_the_reactants_eV": {"rev-vdW-DF2": 0.73, "r²SCAN+rVV10": 0.8, "optB88-vdW": 0.77, "RPBE": 0.7, "range": "0.10 eV, 13% of their mean size (0.07 eV without RPBE)"}, "reaction_energy_eV": {"rev-vdW-DF2": -0.61, "r²SCAN+rVV10": -0.63, "optB88-vdW": -0.6, "RPBE": -0.76, "range": "0.16 eV, 25% of their mean size (0.03 eV without RPBE)", "signs": "agree"}, "rates": {"about": "By transition-state theory, at kT/h over the highest in free energy of the top and the two sides, with no tunnelling, diffusion or count of equivalent paths. Where two fragments meet, a constant is per site, and is to be multiplied by both coverages. The adsorbate's atoms vibrate harmonically on a rigid slab, with imaginary modes and those under 50 cm⁻¹ raised to that, which understates the entropy of what is loosely bound.", "°C": [200, 300, 400], "forward": {"rev-vdW-DF2_zero_point_change_to_the_top_eV": -0.23, "rev-vdW-DF2_prefactor_over_the_top_at_300_°C_per_s": "1.7e+13", "log10_rate_constant_per_s": {"rev-vdW-DF2": [7.8, 8.9, 9.6], "r²SCAN+rVV10": [7.1, 8.3, 9.1], "optB88-vdW": [7.4, 8.5, 9.3], "RPBE": [8.1, 9.1, 9.8], "range": [1.0, 0.8, 0.7], "range_without_RPBE": [0.7, 0.6, 0.5]}}, "backward": {"rev-vdW-DF2_zero_point_change_to_the_top_eV": -0.06, "rev-vdW-DF2_prefactor_over_the_top_at_300_°C_per_s": "5.7e+12", "log10_rate_constant_per_s": {"rev-vdW-DF2": [-1.0, 1.5, 3.2], "r²SCAN+rVV10": [-1.8, 0.7, 2.6], "optB88-vdW": [-1.3, 1.2, 2.9], "RPBE": [-2.3, 0.4, 2.3], "range": [1.3, 1.1, 0.9], "range_without_RPBE": [0.8, 0.8, 0.6]}}}, "in_rev-vdW-DF2": {"apart": {"NH2NH*": "N to 2 Ir; N to 1 Ir", "H*": "H to 2 Ir", "NHNH*": "N to 1 Ir (×2)"}, "along_the_path": {"before": {"eV_against_the_top_on_the_structures_mesh": -0.71, "parting_N3–H5_Å": 1.03, "bonded": "N to 1 Ir (×2)"}, "top": {"eV_against_the_top_on_the_structures_mesh": 0.0, "parting_N3–H5_Å": 1.41, "bonded": "N to 1 Ir (×2); H to 1 Ir"}, "after": {"eV_against_the_top_on_the_structures_mesh": -0.9, "parting_N3–H5_Å": 2.55, "bonded": "N to 1 Ir (×2); H to 2 Ir"}}, "at_the_top": {"bonds_to_the_slab_Å": {"N1–Ir(s)": [1.95], "N3–Ir(s)": [2.06], "H5–Ir(s)": [1.85]}, "own_bonds_Å": {"N1–H2": 1.03, "N1–N3": 1.36, "N3–H4": 1.03}, "bader_charge_e": -0.19, "bader_charges_e": {"N1": -0.56, "H2": 0.39, "N3": -0.6, "H4": 0.4, "H5": 0.18}, "work_function_eV": {"clean": 5.53, "with_it": 4.8}, "d_band_centre_of_the_bonded_atoms_when_clean_eV": -2.01, "largest_move_of_a_slab_atom_Å": 0.09, "wavenumbers_cm-1": "1253i 158 269 294 453 477 586 602 941 1033 1114 1217 1350 3319 3338", "structure_Å": "N1 0.00 0.00 1.63; H2 0.84 0.23 2.17; N3 -0.90 1.01 1.53; H4 -1.06 1.56 2.38; H5 -0.56 1.91 0.51; Ir(s) -0.04 -1.17 0.06; Ir(s) -2.27 0.57 0.05; Ir(s) -0.72 2.35 -1.29"}}, "run_times": ["a search for a fragment's poses with the learned potential PET-MAD (77 atoms): 147 s on 16 vCPUs (Intel Xeon).", "a search for a step's saddles with the learned potential PET-MAD (77 atoms): 505 s on 16 vCPUs (Intel Xeon).", "rev-vdW-DF2 search for a saddle and its ends in our DFT code, with the learned potential PET-MAD choosing the steps (77 atoms): 2,510 s on 16 vCPUs (Intel Xeon).", "rev-vdW-DF2 relaxation of a slab in our DFT code (72 atoms): 37 s on 16 vCPUs (AMD EPYC).", "rev-vdW-DF2 single point on a slab in our DFT code, with a search for lower electronic states, 3 runs (72 to 77 atoms): 23 to 347 s each on 16 vCPUs (AMD EPYC).", "r²SCAN+rVV10 single point on a slab in our DFT code, with a search for lower electronic states, 2 runs (72 to 77 atoms): 120 to 141 s each on 16 vCPUs (AMD EPYC).", "optB88-vdW single point on a slab in our DFT code, with a search for lower electronic states, 2 runs (72 to 77 atoms): 48 to 71 s each on 16 vCPUs (AMD EPYC, Intel Xeon).", "RPBE single point on a slab in our DFT code, with a search for lower electronic states, 2 runs (72 to 77 atoms): 37 to 45 s each on 16 vCPUs (AMD EPYC).", "searches for saddles and their ends with a learned potential, and not DFT (77 atoms): 22 s on one shared H100.", "rev-vdW-DF2 force constants of an adsorbate by finite differences in our DFT code (77 atoms): 440 s on 16 vCPUs (AMD EPYC)."]}